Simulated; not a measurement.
{"formula": "FeCO3", "space_group": "C2/c", "property": "the thermal expansion, the Grüneisen parameter, and the volume and bulk modulus when warm", "method": {"name": "quasi-harmonic phonons, starting from the crystal as relaxed in r²SCAN+U (U = 2.5 eV on Fe)", "program": "The DFT code; the learned potential PET-OMat", "settings": {"functional": "PBEsol", "axes": false}, "run_in": "PBEsol", "by_quantity": ["bulk modulus: PBEsol, Reuss's bound at 300 K, on the crystal relaxed again in that", "Grüneisen parameter: PBEsol, quasi-harmonic to first order, at 300 K, on the crystal relaxed again in that", "heat capacity: PBEsol, quasi-harmonic to first order, at constant pressure, with the electrons' part, if any, at 300 K, on the crystal relaxed again in that", "linear thermal expansion: PBEsol, quasi-harmonic to first order, at 300 K, on the crystal relaxed again in that; a mean over directions", "mean linear thermal expansion: PBEsol, quasi-harmonic to first order, on the crystal relaxed again in that; a mean over directions"], "in_general": "Phonons at a few wavevectors are calculated with the crystal pulled and pushed, after relaxing it in the chosen functional. Grüneisen's relation gives the expansion, at the volume of 0 K. Further anharmonicity and magnetic disorder are left out. For 50 simple crystals at 300 K, PBEsol and r²SCAN were typically 5–10% off measurement, and one time in ten a quarter off (Adachi, 2009; Corruccini and Gniewek, 1961; others). The DFT code gives the forces and stresses. Our own scripts take the compliance and the phonons by finite differences, and sum over the modes. Learned potentials, on structures that they relaxed, usually guide the choice of wavevectors and swelling.", "caveats": ["Learned potentials only chose its wavevectors and screened its stability.", "Here the full approximation takes each frequency as a straight line in the strain. In our test on seven cubic crystals, a fifth to a third of its rise over the first-order value came from that simplification.", "This first-order formula was chosen here over the full quasi-harmonic one because it matched measured expansions better, and this crystal may have been among those compared."]}, "structure": {"cell": {"a": 8.231, "b": 4.65, "c": 5.779, "beta": 117.69}, "sites": [["Fe", "4c", 0.25, 0.25, 0], ["C", "4e", 0, 0.2483, 0.25], ["O", "4e", 0, 0.5238, 0.25], ["O", "8f", 0.1359, 0.1091, 0.252]], "relaxed_in": "r²SCAN+U (U = 2.5 eV on Fe)", "starting_structure": "a measured one from the Crystallography Open Database"}, "values": {"mean_linear_thermal_expansion_at_300_K_by_PBEsol_in_10⁻⁶/K": 10.7, "mean_linear_thermal_expansion_from_300_to_1000_K_by_PBEsol_in_10⁻⁶/K": 12.2, "mean_Grüneisen_parameter_at_300_K_by_PBEsol": 1.25, "thermal_pressure_coefficient_at_300_K_by_PBEsol_in_MPa/K": 3.63, "Reuss_bulk_modulus_at_300_K_by_PBEsol_in_GPa": "110.1 (and 116.3 at 0 K without vibrations)", "heat_capacity_at_constant_pressure_at_300_K_by_PBEsol_in_J/(K·mol_of_atoms)": 16.8, "volume_at_300_K_with_vibrations_by_PBEsol_in_Å³_per_atom": "9.53 (and 9.39 without them)", "mean_linear_thermal_expansion_at_300_K_in_the_full_quasi-harmonic_approximation_by_PBEsol_in_10⁻⁶/K": 11.3, "share_of_the_positive_part_of_the_expansion_at_300_K_that_modes_with_a_negative_Grüneisen_parameter_cancel_by_PBEsol_in_%": 2}, "notes_on_the_results": {"notes": ["Thermal expansion, quasi-harmonic to first order, in the DFT code with PBEsol, after relaxing the crystal again in that method, to 9.39 Å³ per atom. Its largest moment there is 3.32 μB, where r²SCAN+U gave 3.50. The phonons are frozen waves at one special wavevector, in a supercell of 20 atoms, with the crystal pulled and pushed by up to 0.8%. The wavevectors were chosen by the learned potential PET-OMat, which gives 13.4 × 10⁻⁶/K for the mean coefficient, on a structure that the potential relaxed and DFT didn't. In our tests such a set typically missed a denser one's mean coefficient by 1%, and one time in ten by 4%.", "At 300 K the mean linear coefficient is 10.7 × 10⁻⁶/K. The mean coefficient is 4.5 at 100 K, 9.1 at 200 K, 11.5 at 400 K, 12.0 at 500 K, 12.5 at 700 K, 12.9 at 1000 K and 13.1 at 1300 K, and averages 12.2 from 300 to 1000 K. The modes and the stiffness are kept as at 0 K, so a real crystal's coefficient usually rises further when hot.", "At 300 K the coefficient is the mean Grüneisen parameter, 1.25, times the heat capacity, 2.91 J/(K cm³), over three times the bulk modulus, 112.5 GPa by Reuss's bound, all at the volume that zero-point motion gives at 0 K. The first two multiply to the thermal pressure coefficient, by which the pressure rises at fixed volume: 3.63 MPa/K. The full quasi-harmonic approximation, which lets the crystal soften as it swells, gives 11.3 × 10⁻⁶/K, which is no surer. Here the full approximation takes each frequency as a straight line in the strain. In our test on seven cubic crystals, a fifth to a third of its rise over the first-order value came from that simplification.", "The lowest third of the modes, at 173 cm⁻¹ on average and with 47% of their kinetic energy on O, have a Grüneisen parameter of 1.07, and add 4.4 × 10⁻⁶/K to the mean coefficient. For the middle third (371 cm⁻¹, 79% on O) those are 1.86 and 6.2, and for the highest (1061 cm⁻¹, 53% on O) 0.12 and 0.1. In our test, a finer set of wavevectors typically moved such a parameter by under 0.1, but by up to 0.4, and a frequency by up to 6%. The electrons add 0.1 × 10⁻⁶/K to the mean coefficient. Modes with a negative Grüneisen parameter cancel 2% of what the rest adds.", "Zero-point motion changes the static crystal's volume by +0.88%, and warming to 300 K by a further +0.56%, which makes 9.53 Å³ per atom. That takes the bulk modulus from the static crystal's 116.3 GPa to 110.1. The heat capacity at 300 K is 16.6 J/(K·mol of atoms) at constant volume, and 16.8 at constant pressure. Of each, 0.6 is the electrons'.", "The calculated modes' frequencies follow, in cm⁻¹ at the volume of 0 K, with each one's Grüneisen parameter under an even pressure in brackets. At the zone-boundary point q = (1, 0, 0): 116 (−0.20), 122 (−0.04), 137 (1.53), 145 (0.37), 164 (1.23), 175 (1.62), 204 (1.80), 210 (1.39), 223 (1.72), 231 (1.43), 250 (2.40), 255 (1.71), 282 (1.80), 300 (2.12), 304 (1.63), 311 (2.16), 317 (2.24), 337 (2.54), 671 (0.24), 685 (0.31), 689 (0.34), 695 (0.36), 787 (−0.29), 794 (−0.25), 1047 (0.20), 1049 (0.20), 1340 (0.27), 1392 (0.31), 1407 (0.32), 1411 (0.29). Here q is in the reciprocal axes of the conventional cell.", "In DFT the crystal is stable at the wavevectors that were calculated, near the volume that zero-point motion gives it, and hasn't been tested elsewhere. The electrons are smeared by 0.25 eV, which can hide an instability that comes from states near the Fermi level. The crystal is stable throughout the zone in the learned potential PET-OMat, on a structure that the potential relaxed and DFT didn't. Left out are defects, melting and other changes of phase, and any anharmonicity beyond the modes' shift with strain. The spins keep their order at 0 K, so what its loss does to the volume, which makes Invar and other magnets shrink, is left out too."], "on_the_method": {"caveats": ["The wavevectors were chosen by the learned potential PET-OMat, which gives 13.4 × 10⁻⁶/K for the mean coefficient, on a structure that the potential relaxed and DFT didn't. In our tests such a set typically missed a denser one's mean coefficient by 1%, and one time in ten by 4%.", "For the middle third (371 cm⁻¹, 79% on O) those are 1.86 and 6.2, and for the highest (1061 cm⁻¹, 53% on O) 0.12 and 0.1. In our test, a finer set of wavevectors typically moved such a parameter by under 0.1, but by up to 0.4, and a frequency by up to 6%."]}}, "run_times": {"this_calculation": ["PBEsol single point (20 atoms, 54 k-points, spin-polarised): 79 s on 4 vCPUs (AMD EPYC).", "PBEsol single point, 44 runs (20 atoms, spin-polarised): from 28 s (144 k-points) to 4.2 min (336 k-points) on 16 vCPUs, summing to 58 min.", "PBEsol relaxation (20 atoms, 100 k-points, spin-polarised, 13 steps): 2.9 min on 16 vCPUs (AMD EPYC).", "The learned potential PET-OMat, relaxation, and quasi-harmonic phonons in supercells (10-atom unit cell): 73 s on 4 vCPUs (Intel Xeon).", "Together these used 16 vCPU-hours."]}}